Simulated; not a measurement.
{"material": "R-3c InF₃(0001) on P-3m1 La₂O₃(0001)", "family": "junctions of semiconductors and insulators", "design": {"substrate": "La2O3", "film": "InF3", "fit": 1}, "method": "One abrupt interface between two stoichiometric slabs in vacuum, at 0 K, with the film strained to the substrate. Indices are on the axes of each space group's standard setting. Each crystal was relaxed beforehand in r²SCAN+rVV10 in VASP. The learned potential PET-MAD ranked its faces and endings, and with D3 chose the arrangement, and but for magnetic metals and some other magnets set the film's thinning and inner displacements and each slab's far face, which DFT holds as they are. r²SCAN+rVV10 in our DFT code (PAW, 480 eV, dipole correction) relaxed up to 6 Å on each side of the interface, and the same atoms of each slab alone, for up to three pairs of endings. The values are those of the pair with the highest work of separation less the cost of its two cuts, which is the potential's less what the bare slabs gain in DFT. Band edges are those of the unstrained bulk crystals in HSE06, plus any spin–orbit shift from r²SCAN in VASP, lined up by the atoms' potentials in each slab's middle, and followed to the interface along any field there.", "check_against_measurements": {"summary": "The valence offsets were compared with published measurements on 103 pairs, whatever face was measured, and the conduction offsets on 40, many of them derived from measured gaps. They were 0.91 and 0.93 eV off (root mean square). Half of the valence offsets were within 0.38 eV, but 19 missed by over 1 eV, and the worst by 3.9 eV. Sorted afterwards, those with a face that is said to be made neutral by a partly filled plane, or with a warning of a field, did no better than predicting no change, and those with a gap of over 6 eV were about 1.2 eV off. The work and the dipole are unchecked. About a fifth of the library was added after this comparison: most of its magnets, ordered alloys and semimetals, every crystal of over 24 atoms, and those with Pr, Nd or a noble gas.", "properties": {"valence offset": {"bar": "missed, with a mean error in a change of 0.92 eV, against a bar of 0.35 and 1.76 for predicting no change", "least_change_taken_as_resolved": "0.95 eV"}, "conduction offset": {"bar": "missed, with a mean error in a change of 0.70 eV, against a bar of 0.35 and 1.42 for predicting no change", "least_change_taken_as_resolved": "0.95 eV"}}}, "known_limit": "Our DFT code often warns that a k-mesh, which is shifted off Γ, lacks the crystal's symmetry. For 107 bulk crystals with that warning, the HSE06 gaps were within 0.1 eV of VASP's. Its effect on the slabs is untested.", "warnings": ["Nothing tests how far the two crystals would react in time, or whether this interface could be grown. Other faces, endings or oxygen contents can give very different values."], "caution": "Some of these results are doubtful; see the notes after them.", "substrate": {"formula": "La2O3", "space_group": "P-3m1", "lattice_lengths_A": [3.924, 3.924, 6.077], "face": "(0001)", "cells_in_the_ending": 1, "outer_planes_before_relaxing": "O, La at 0.7 Å, O at 2.1 Å", "on_the_relaxed_bare_face": "each element's outermost atom lies at a depth of 0.0 Å for O and 0.6 Å for La", "hse06_gap_eV": 5.27, "r2scan_rvv10_gap_without_spin_orbit_coupling_eV": 4.18, "spin_orbit_coupling_included": true, "bare_ionisation_energy_eV": 6.37, "bare_electron_affinity_eV": 1.09}, "film": {"formula": "InF3", "space_group": "R-3c", "lattice_lengths_A": [5.083, 5.083, 14.821], "face": "(0001)", "cells_in_the_ending": 2, "outer_planes_before_relaxing": "In, F₆ at 1.2 Å, In₂ at 2.5 Å", "on_the_relaxed_bare_face": "each element's outermost atom lies at a depth of 0.0 Å for F and 0.8 Å for In", "note": "The lattice lengths are the unstrained crystal's, and the bare levels the strained film's.", "hse06_gap_eV": 6.44, "r2scan_rvv10_gap_without_spin_orbit_coupling_eV": 5.04, "spin_orbit_coupling_included": true, "bare_ionisation_energy_eV": 10.96, "bare_electron_affinity_eV": 4.52}, "fit": "4 cells of InF₃(0001) on 7 of La₂O₃(0001), with [1-210] along [5-4-10], in 93.3 Å² and 233 atoms; the film is strained by +2.1% and +2.1% in the plane and −0.5% along its normal", "values": {"valence_offset_eV": -3.99, "conduction_offset_eV": -2.83, "work_of_separation_J_per_m2": 1.35, "shortest_distance_across_A": 2.03, "interface_dipole_eV": 0.6, "alignment": "staggered (type II), with the lower conduction edge in InF₃ and the higher valence edge in La₂O₃"}, "standard_errors": {}, "definitions": {"valence_offset_eV": "The film's valence edge less the substrate's.", "conduction_offset_eV": "The film's conduction edge less the substrate's.", "work_of_separation_J_per_m2": "The energy to part the interface into two relaxed slabs, with the film still strained.", "shortest_distance_across_A": "The shortest distance between an atom of the substrate and one of the film.", "interface_dipole_eV": "How far joining raises the film's levels against the substrate's, from where a common vacuum level puts them."}, "search": ["the learned potential PET-MAD, with D3's dispersion, relaxed 32 placings, and has a work of separation of 1.63 J/m² for this one", "La₂O₃ ends, before relaxing and in one cell of its face, in O, La at 0.7 Å, O at 2.1 Å", "InF₃(0001) is made neutral by a partly filled outer plane, and ends, before relaxing and in 2 cells of its face, in In, F₆ at 1.2 Å, In₂ at 2.5 Å"], "other_endings": [], "bonding": "shortest distance across 2.03 Å (In–O, the film's atom first); contacts within 1.17 times their covalent radii and 0.7 Å of both atoms' shortest: In–O 4.3 per nm² at 2.03–2.13 Å, F–La 13.9 per nm² at 2.52–3.06 Å", "structure": {"cell_A": [[-1.962, 10.195, 0.0], [-7.848, -6.797, 0.0], [0.0, 0.0, 50.4]], "symbols": "O La O La O O La O La O O La O La O O La O La O O La O La O O La O La O O La O La O O La O La O O La O La O O La O La O O La O La O O La O La O O La O La O O La O La O O La O La O O La O La O O La O La O O La O La O O La O La O O La O La O O La O La O In F F F F F F In In F F F F F F In In F F F F F F In In F F F F F F In In F F F F F F In In F F F F F F In In F F F F F F In In F F F F F F In In F F F F F F In In F F F F F F In In F F F F F F In In F F F F F F In In F F F F F F In In F F F F F F In In F F F F F F In In F F F F F F In", "substrate_atoms": 105, "positions_from_the_learned_potential_A": [[-5.89, -1.14, 7.5], [-3.93, -2.27, 8.13], [-5.88, -3.39, 9.67], [-5.89, -1.13, 11.16], [-3.92, -2.26, 11.83], [-5.89, -1.13, 13.6], [-3.92, -2.27, 14.26], [-5.89, -3.4, 15.75], [-5.89, -1.13, 17.24], [-3.92, -2.27, 17.9], [-5.82, -1.14, 19.58], [-4.04, -2.3, 20.46], [-6.19, -3.24, 21.73], [-5.86, -1.21, 23.39], [-3.79, -2.38, 23.17], [-7.85, 2.26, 7.5], [-5.89, 1.13, 8.13], [-7.85, 0.01, 9.67], [-7.85, 2.26, 11.16], [-5.88, 1.13, 11.83], [-7.85, 2.27, 13.6], [-5.89, 1.13, 14.26], [-7.85, 0.0, 15.75], [-7.85, 2.27, 17.24], [-5.89, 1.13, 17.9], [-7.86, 2.27, 19.72], [-5.87, 1.1, 20.37], [-7.55, -0.3, 21.96], [-7.79, 2.32, 23.45], [-5.97, 1.1, 24.5], [-3.93, 2.26, 7.5], [-1.96, 1.13, 8.13], [-3.92, 0.01, 9.67], [-3.93, 2.26, 11.16], [-1.96, 1.13, 11.83], [-3.92, 2.27, 13.6], [-1.96, 1.13, 14.26], [-3.92, 0.0, 15.75], [-3.92, 2.27, 17.24], [-1.96, 1.13, 17.9], [-3.88, 2.21, 19.64], [-1.9, 1.13, 20.43], [-4.42, 0.15, 21.98], [-3.98, 2.08, 23.45], [-2.01, 1.01, 23.25], [-5.89, 5.66, 7.5], [-3.93, 4.53, 8.13], [-5.88, 3.4, 9.67], [-5.89, 5.66, 11.16], [-3.92, 4.53, 11.83], [-5.89, 5.66, 13.6], [-3.92, 4.53, 14.26], [-5.89, 3.4, 15.75], [-5.89, 5.66, 17.24], [-3.92, 4.53, 17.9], [-5.89, 5.67, 19.75], [-3.87, 4.48, 20.33], [-5.6, 3.13, 22.06], [-5.66, 5.52, 23.41], [-3.69, 4.38, 24.32], [-7.85, -4.53, 7.5], [-7.85, 4.53, 8.13], [-7.85, -6.79, 9.67], [-7.85, -4.53, 11.16], [-7.85, 4.53, 11.83], [-7.85, -4.53, 13.6], [-7.85, 4.53, 14.26], [0.0, 0.0, 15.75], [-7.85, -4.53, 17.24], [-7.85, 4.53, 17.9], [-7.89, -4.51, 19.57], [-7.94, 4.58, 20.39], [-7.8, -6.55, 21.54], [-7.83, -4.61, 23.27], [-7.71, 4.56, 23.27], [-1.96, 5.66, 7.5], [-7.85, -2.27, 8.13], [-1.96, 3.4, 9.67], [-1.96, 5.66, 11.16], [-7.85, -2.26, 11.83], [-1.96, 5.66, 13.6], [-7.85, -2.27, 14.26], [-1.96, 3.4, 15.75], [-1.96, 5.66, 17.24], [-7.85, -2.27, 17.9], [-1.97, 5.75, 19.64], [-7.84, -2.23, 20.32], [-1.79, 3.6, 21.85], [-1.86, 5.59, 23.25], [-7.82, -2.44, 24.34], [-1.96, -1.14, 7.5], [-1.96, 7.92, 8.13], [-3.92, 6.8, 9.67], [-1.96, -1.13, 11.16], [-1.96, 7.93, 11.83], [-1.96, -1.13, 13.6], [-1.96, 7.93, 14.26], [-3.92, 6.8, 15.75], [-1.96, -1.13, 17.24], [-1.96, 7.93, 17.9], [-2.04, -1.18, 19.83], [-1.97, 8.0, 20.41], [-3.83, 6.12, 22.02], [-1.85, -1.23, 23.62], [-1.84, 8.0, 22.87], [-7.12, 4.72, 41.97], [-5.58, -3.31, 42.55], [-6.92, -0.15, 42.85], [-8.39, -2.82, 42.73], [-1.73, 1.07, 42.7], [-6.94, -5.96, 42.9], [-9.23, 1.24, 42.77], [-3.79, -2.46, 42.02], [-2.49, 9.67, 42.09], [-7.77, -1.79, 40.4], [-5.83, -4.41, 40.3], [-4.6, -1.4, 40.39], [-8.82, 3.09, 40.59], [-1.82, -0.66, 40.45], [-0.89, 2.26, 40.5], [-7.39, -3.5, 39.26], [-8.35, 1.57, 39.2], [-7.95, -0.04, 38.01], [-5.07, 0.33, 38.01], [-6.19, -2.35, 38.01], [-6.97, -5.14, 38.01], [-1.15, 3.73, 38.01], [-2.26, 1.05, 38.01], [-6.4, -0.69, 36.78], [-7.38, 4.41, 36.78], [-4.86, -1.33, 35.54], [-7.73, -1.7, 35.55], [-1.72, -0.73, 35.55], [-0.94, 2.07, 35.54], [-8.71, 3.4, 35.55], [-5.64, -4.13, 35.55], [-4.44, -2.95, 34.32], [-0.52, 0.45, 34.32], [-2.06, 9.02, 33.09], [-2.13, 0.9, 33.1], [-8.15, -0.08, 33.09], [-1.08, 3.92, 33.09], [-6.05, -2.5, 33.1], [-7.17, -5.18, 33.09], [-8.36, 1.58, 31.87], [-7.38, -3.52, 31.87], [-6.82, 0.94, 30.63], [-4.79, -1.14, 30.63], [-8.58, 3.23, 30.63], [-5.84, -4.16, 30.63], [-0.86, 2.26, 30.63], [-7.6, -1.86, 30.63], [-6.42, -0.68, 29.49], [-7.36, 4.35, 29.41], [-2.09, 1.05, 28.26], [-6.97, -5.62, 27.97], [-2.28, 8.83, 27.98], [-6.24, -2.29, 28.05], [-8.24, -0.1, 28.59], [-0.91, 3.6, 28.17], [-0.71, 0.44, 26.85], [-4.43, -2.85, 27.03], [-9.67, 3.45, 24.94], [-2.19, -0.66, 25.97], [-0.94, 2.25, 25.84], [-7.49, -0.59, 26.25], [-5.98, -3.84, 25.97], [-4.84, -1.38, 25.71], [-7.77, -2.73, 26.37], [-2.22, 3.02, 41.97], [-2.63, 5.19, 42.55], [-3.98, 8.35, 42.85], [-5.45, 5.68, 42.73], [-6.64, 2.77, 42.7], [-4.0, 2.53, 42.9], [-4.32, -0.46, 42.77], [-8.7, -0.76, 42.02], [-5.43, 1.17, 42.09], [-4.83, 6.7, 40.4], [-2.88, 4.09, 40.3], [-1.65, 7.1, 40.39], [-3.91, 1.39, 40.59], [-6.73, 1.04, 40.45], [-5.79, 3.96, 40.5], [-4.45, 4.99, 39.26], [-3.44, -0.13, 39.2], [-3.04, -1.74, 38.01], [-2.13, 8.83, 38.01], [-3.24, 6.15, 38.01], [-4.02, 3.36, 38.01], [-6.05, 5.43, 38.01], [-7.17, 2.75, 38.01], [-3.46, 7.81, 36.78], [-2.48, 2.71, 36.78], [-1.92, 7.17, 35.54], [-4.79, 6.79, 35.55], [-6.62, 0.97, 35.55], [-5.84, 3.77, 35.54], [-3.81, 1.7, 35.55], [-2.7, 4.37, 35.55], [-1.5, 5.54, 34.32], [-5.42, 2.15, 34.32], [-5.0, 0.52, 33.09], [-7.04, 2.6, 33.1], [-3.24, -1.78, 33.09], [-5.99, 5.62, 33.09], [-3.11, 5.99, 33.1], [-4.23, 3.32, 33.09], [-3.46, -0.12, 31.87], [-4.44, 4.98, 31.87], [-1.92, -0.76, 30.63], [-1.84, 7.36, 30.63], [-3.68, 1.54, 30.63], [-2.9, 4.34, 30.63], [-5.77, 3.96, 30.63], [-4.66, 6.63, 30.63], [-3.49, 7.81, 29.51], [-2.44, 2.73, 29.44], [-6.68, 2.73, 28.18], [-3.88, 3.68, 28.21], [-5.38, 0.33, 27.98], [-3.18, 6.4, 28.0], [-3.19, -1.86, 28.31], [-6.22, 5.63, 28.2], [-6.02, 1.61, 26.48], [-1.48, 7.07, 26.91], [-3.94, 2.15, 26.12], [-8.16, 1.85, 26.13], [-6.01, 3.71, 25.76], [-5.03, 6.26, 25.88], [-1.93, 5.01, 26.32], [-2.62, 7.27, 25.24], [-4.02, 4.35, 26.3]], "relaxed_positions_A": [[-5.89, -1.14, 7.5], [-3.93, -2.27, 8.13], [-5.88, -3.39, 9.67], [-5.89, -1.13, 11.16], [-3.92, -2.26, 11.83], [-5.89, -1.13, 13.6], [-3.92, -2.27, 14.26], [-5.89, -3.4, 15.75], [-5.89, -1.13, 17.24], [-3.92, -2.27, 17.9], [-5.86, -1.14, 19.59], [-3.99, -2.31, 20.37], [-5.94, -3.13, 21.89], [-5.89, -1.21, 23.45], [-3.9, -2.42, 24.4], [-7.85, 2.26, 7.5], [-5.89, 1.13, 8.13], [-7.85, 0.01, 9.67], [-7.85, 2.26, 11.16], [-5.88, 1.13, 11.83], [-7.85, 2.27, 13.6], [-5.89, 1.13, 14.26], [-7.85, 0.0, 15.75], [-7.85, 2.27, 17.24], [-5.89, 1.13, 17.9], [-7.81, 2.24, 19.75], [-5.86, 1.06, 20.34], [-7.54, -0.25, 21.96], [-7.86, 2.32, 23.35], [-6.0, 1.14, 24.3], [-3.93, 2.26, 7.5], [-1.96, 1.13, 8.13], [-3.92, 0.01, 9.67], [-3.93, 2.26, 11.16], [-1.96, 1.13, 11.83], [-3.92, 2.27, 13.6], [-1.96, 1.13, 14.26], [-3.92, 0.0, 15.75], [-3.92, 2.27, 17.24], [-1.96, 1.13, 17.9], [-3.88, 2.23, 19.74], [-1.88, 1.11, 20.38], [-4.2, -0.22, 22.03], [-3.99, 2.1, 23.3], [-2.01, 1.03, 23.3], [-5.89, 5.66, 7.5], [-3.93, 4.53, 8.13], [-5.88, 3.4, 9.67], [-5.89, 5.66, 11.16], [-3.92, 4.53, 11.83], [-5.89, 5.66, 13.6], [-3.92, 4.53, 14.26], [-5.89, 3.4, 15.75], [-5.89, 5.66, 17.24], [-3.92, 4.53, 17.9], [-5.9, 5.62, 19.7], [-3.93, 4.51, 20.34], [-5.69, 3.13, 21.96], [-5.8, 5.58, 23.51], [-3.73, 4.35, 24.16], [-7.85, -4.53, 7.5], [-7.85, 4.53, 8.13], [-7.85, -6.79, 9.67], [-7.85, -4.53, 11.16], [-7.85, 4.53, 11.83], [-7.85, -4.53, 13.6], [-7.85, 4.53, 14.26], [0.0, 0.0, 15.75], [-7.85, -4.53, 17.24], [-7.85, 4.53, 17.9], [-7.83, -4.5, 19.68], [-7.88, 4.52, 20.39], [-7.81, -6.66, 21.56], [-7.88, -4.6, 23.27], [-7.79, 4.57, 23.23], [-1.96, 5.66, 7.5], [-7.85, -2.27, 8.13], [-1.96, 3.4, 9.67], [-1.96, 5.66, 11.16], [-7.85, -2.26, 11.83], [-1.96, 5.66, 13.6], [-7.85, -2.27, 14.26], [-1.96, 3.4, 15.75], [-1.96, 5.66, 17.24], [-7.85, -2.27, 17.9], [-1.99, 5.72, 19.77], [-7.81, -2.22, 20.33], [-1.84, 3.61, 21.89], [-1.9, 5.61, 23.23], [-7.92, -2.39, 24.29], [-1.96, -1.14, 7.5], [-1.96, 7.92, 8.13], [-3.92, 6.8, 9.67], [-1.96, -1.13, 11.16], [-1.96, 7.93, 11.83], [-1.96, -1.13, 13.6], [-1.96, 7.93, 14.26], [-3.92, 6.8, 15.75], [-1.96, -1.13, 17.24], [-1.96, 7.93, 17.9], [-2.01, -1.15, 19.76], [-1.96, 8.02, 20.39], [-4.25, 6.55, 22.04], [-1.95, -1.26, 23.49], [-1.91, 7.91, 22.89], [-7.17, 4.8, 41.88], [-5.62, -3.23, 42.46], [-6.96, -0.07, 42.76], [-8.44, -2.75, 42.64], [-1.77, 1.15, 42.61], [-6.99, -5.89, 42.81], [-9.27, 1.31, 42.68], [-3.84, -2.38, 41.93], [-2.53, 9.75, 42.0], [-7.81, -1.72, 40.31], [-5.87, -4.33, 40.21], [-4.64, -1.32, 40.3], [-8.86, 3.16, 40.49], [-1.87, -0.59, 40.36], [-0.93, 2.33, 40.41], [-7.44, -3.43, 39.17], [-8.39, 1.65, 39.11], [-7.99, 0.03, 37.92], [-5.12, 0.41, 37.92], [-6.23, -2.27, 37.92], [-7.01, -5.06, 37.92], [-1.19, 3.8, 37.92], [-2.31, 1.13, 37.92], [-6.44, -0.61, 36.69], [-7.43, 4.49, 36.69], [-4.91, -1.25, 35.45], [-7.78, -1.63, 35.46], [-1.76, -0.65, 35.46], [-0.98, 2.15, 35.45], [-8.76, 3.47, 35.46], [-5.68, -4.05, 35.46], [-4.49, -2.88, 34.23], [-0.56, 0.52, 34.23], [-2.11, 9.1, 33.0], [-2.18, 0.97, 33.01], [-8.19, -0.01, 33.0], [-1.12, 4.0, 33.0], [-6.1, -2.43, 33.01], [-7.21, -5.1, 33.0], [-8.41, 1.65, 31.78], [-7.43, -3.44, 31.78], [-6.87, 1.02, 30.54], [-4.83, -1.06, 30.54], [-8.63, 3.31, 30.54], [-5.89, -4.08, 30.54], [-0.91, 2.34, 30.54], [-7.65, -1.79, 30.54], [-6.45, -0.62, 29.35], [-7.38, 4.47, 29.2], [-2.14, 1.09, 28.19], [-7.11, -5.56, 27.89], [-2.32, 8.88, 27.91], [-6.28, -2.13, 27.89], [-8.25, 0.03, 28.49], [-0.96, 3.68, 28.15], [-0.81, 0.45, 26.74], [-4.23, -2.56, 26.49], [-9.77, 3.42, 24.87], [-2.27, -0.71, 25.93], [-0.94, 2.31, 25.81], [-7.59, -0.53, 26.15], [-5.97, -3.66, 25.79], [-5.12, -0.72, 26.0], [-7.76, -2.68, 26.35], [-2.26, 3.1, 41.88], [-2.68, 5.26, 42.46], [-4.02, 8.43, 42.76], [-5.49, 5.75, 42.64], [-6.68, 2.85, 42.61], [-4.05, 2.61, 42.81], [-4.37, -0.39, 42.68], [-8.74, -0.68, 41.93], [-5.48, 1.25, 42.0], [-4.87, 6.78, 40.31], [-2.93, 4.17, 40.21], [-1.7, 7.18, 40.3], [-3.96, 1.46, 40.49], [-6.77, 1.11, 40.36], [-5.84, 4.03, 40.41], [-4.5, 5.07, 39.17], [-3.49, -0.05, 39.11], [-3.09, -1.67, 37.92], [-2.18, 8.9, 37.92], [-3.29, 6.22, 37.92], [-4.07, 3.43, 37.92], [-6.1, 5.5, 37.92], [-7.21, 2.83, 37.92], [-3.5, 7.88, 36.69], [-2.52, 2.79, 36.69], [-1.96, 7.25, 35.45], [-4.83, 6.87, 35.46], [-6.67, 1.04, 35.46], [-5.89, 3.85, 35.45], [-3.85, 1.77, 35.46], [-2.74, 4.44, 35.46], [-1.54, 5.62, 34.23], [-5.47, 2.22, 34.23], [-5.05, 0.6, 33.0], [-7.08, 2.67, 33.01], [-3.29, -1.71, 33.0], [-6.03, 5.7, 33.0], [-3.16, 6.07, 33.01], [-4.27, 3.39, 33.0], [-3.5, -0.04, 31.78], [-4.48, 5.05, 31.78], [-1.96, -0.68, 30.54], [-1.89, 7.44, 30.54], [-3.72, 1.61, 30.54], [-2.94, 4.41, 30.54], [-5.81, 4.04, 30.54], [-4.7, 6.71, 30.54], [-3.56, 7.89, 29.38], [-2.48, 2.79, 29.33], [-6.75, 2.87, 28.03], [-3.94, 3.65, 28.14], [-5.38, 0.66, 28.14], [-3.08, 6.38, 28.07], [-3.23, -1.83, 28.16], [-6.5, 5.95, 28.08], [-6.02, 1.44, 26.33], [-1.55, 7.11, 26.82], [-3.91, 2.04, 25.99], [-8.17, 1.84, 26.03], [-5.98, 3.57, 25.59], [-4.92, 6.0, 26.08], [-1.98, 5.01, 26.23], [-2.76, 7.27, 25.22], [-3.98, 4.17, 26.17]], "largest_force_eV_per_A": 0.044}, "notes_on_the_results": {"warnings": ["InF₃'s bare levels, and so the dipole, are those of its partly filled plane, and may be far from a real surface's. So may the line-up, where the crystals hardly bond.", "The joined cell has rearranged, moving an atom of In in InF₃ by 2.1 Å, and another search could end elsewhere.", "Alone, the slab of InF₃ has rearranged, moving an atom of In by 2.2 Å. Its bare levels are that slab's, and the work is measured against it.", "The calculated cell of InF₃ differs in shape from its measured one by over 5%, so the fit and the strains may not be the real crystal's."]}, "run_times": ["structure search with the learned potential PET-MAD and D3 (233 atoms): 1,113 s on 16 vCPUs (AMD EPYC).", "r²SCAN+rVV10 potentials and edges of a bulk crystal in our DFT code, 2 runs (5 to 8 atoms): 6 to 10 s each on 16 vCPUs (AMD EPYC).", "HSE06 band edges of a bulk crystal in our DFT code, 2 runs (5 to 8 atoms): 7 to 8 s each on 16 vCPUs (AMD EPYC, Intel Xeon).", "r²SCAN+rVV10 relaxation of a slab in our DFT code, 3 runs (105 to 233 atoms): 71 to 1,564 s each on 16 vCPUs (AMD EPYC, Intel Xeon).", "r²SCAN+rVV10 single point of a slab in our DFT code (233 atoms): 534 s on 60 vCPUs (Intel Xeon).", "r²SCAN+rVV10 single point of a slab in our DFT code, 2 runs (105 to 128 atoms): 139 to 228 s each on 16 vCPUs (AMD EPYC, Intel Xeon)."]}